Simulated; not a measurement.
{"formula": "BeSnP2", "space_group": "I-42d", "property": "point defect", "of": {"defect": "interstitial H"}, "method": {"name": "DD-RSH-CAM supercell at one k-point, with the atoms held where r²SCAN left them after a search in PBEsol, and corrected for its size", "program": "VASP 6.6.1, with our DFT code for the band gap and the permittivities, and pydefect 0.10.1 for the correction", "known_error": "This sort of defect wasn't checked systematically, but donors' levels deeper than 0.1 eV were 0.4 eV from measured ones on average, and anion vacancies' 0.2 eV."}, "notes": ["Charges from +1 to −1 were calculated, in a supercell of 48 atoms whose images lie 10.1 Å apart. There, at one mean-value k-point, away from Γ, VASP relaxed ten defect structures with PBEsol, and then, with r²SCAN, the best at each charge that the defect held. A relaxation stops, often at its first step in the second functional, once it is predicted to gain under 4 meV more in the first or 8 meV in the second, and that gain is counted. One that runs out of steps may have up to 50 meV left. The size correction (after Kumagai and Oba) uses a static permittivity of 11.7 to 11.8 by axis.", "Only its likeliest places were calculated, so a lower one may have been missed. Only the nearest neighbours are listed, so longer bonds may be left out.", "The remaining notes are on the crystal's structure and ground state.", "The gap in r²SCAN is typically 20 to 30% too narrow, by our tests."], "values": {"host_band_gap_eV": 1.7, "stable_charges": [1, -1], "transition_levels": [{"charges": "+1/-1", "above_valence_band_eV": 1.2, "below_conduction_band_eV": 0.5}]}, "structure": {"cell": {"a": 5.408, "c": 10.874}, "sites": [["Be", "4a", 0, 0, 0], ["Sn", "4b", 0, 0, 0.5], ["P", "8d", 0.1986, 0.25, 0.125]], "relaxed_in": "r²SCAN", "starting_structure": "a calculated one from the Materials Project"}, "ground_state": {"method": "r²SCAN", "program": "our DFT code", "energy_above_hull_meV_per_atom": 5, "magnetic_order": "none"}, "notes_on_the_results": {"notes": ["VASP then ran DD-RSH-CAM on three of the defect's structures and on the perfect cell, with the atoms held. Those are the states that were stable in r²SCAN or might become so, and the hybrid hasn't tested any other charge. The valence-band top is the perfect cell's highest level, moved by r²SCAN's step from its k-point to the true top, and the gap of 1.7 eV is DD-RSH-CAM's by our DFT code. These values leave out spin–orbit coupling, which narrows the ground state's gap by 0.03 eV. DD-RSH-CAM's share of exact exchange falls from 100% at short range to 10% at long range, which is the inverse of the crystal's electronic permittivity, and is half way between at 0.4 Å.", "As the Fermi level rises through the gap, the defect's charge goes from +1 to −1. (+1/−1) lies 1.20 eV above the valence-band top and 0.50 eV below the conduction-band bottom. It takes more than one electron at once (negative U), and there the charge 0 lies 0.36 eV higher.", "Counting from the valence-band top, the study from r²SCAN's energies, in HSE06's gap of 1.6 eV, has (+1/−1) at 1.15 eV. That puts (+1/−1) 0.49 eV below HSE06's conduction-band bottom.", "At a charge of +1, it has 1 P at 1.43 Å. At a charge of −1, it has 1 P at 1.45 Å."]}, "run_times": {"this_property": ["Our DFT code, r²SCAN DFPT permittivity and Born charges with their ground state (8 atoms, 147 k-points, 8×8×8 k-mesh for the density and further k-points of its own for the field's response): 21 s on 16 vCPUs (AMD EPYC).", "Our DFT code, RPA@r²SCAN dielectric matrix at one q-point with its ground state (8 atoms, 4 k-points, 663 empty bands, 150 eV screening cutoff): 6 s on 16 vCPUs (AMD EPYC).", "Our DFT code, DD-RSH-CAM single point (8 atoms, 5×5×5 k-mesh): 25 s on 16 vCPUs (Intel Xeon).", "Our DFT code, DD-RSH-CAM's screened stand-in single point with band energies (8 atoms, 5×5×5 k-mesh, bands at 3 k-points): 56 s on 16 vCPUs (AMD EPYC).", "Our DFT code, r²SCAN single point (8 atoms, 75 k-points): 6 s on 4 vCPUs (Intel Xeon Platinum 8488C).", "Our DFT code, HSE06 single point with band energies (8 atoms, 5×5×5 k-mesh, bands at 3 k-points): 62 s on 16 vCPUs (AMD EPYC).", "Our DFT code, r²SCAN single point with band energies (8 atoms, 147 k-points, bands at 4 k-points): 7 s on 4 vCPUs (AMD EPYC).", "Our DFT code, r²SCAN DFPT Γ-point phonons, permittivity and Born charges with their ground state (8 atoms, 147 k-points, 8×8×8 k-mesh for the density and further k-points of its own for the field's response): 29 s on 16 vCPUs (AMD EPYC).", "pydefect, finite-size charge corrections, 12 runs: 2 to 3 s each on 4 vCPUs (AMD EPYC), summing to 25 s.", "Its runs, timed or not, include those on the perfect crystal, and the semilocal search for the defect's structures."]}}